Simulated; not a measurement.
{"formula": "Ca2Ti7O16", "space_group": "R-3", "property": "large polarons", "method": {"name": "r²SCAN, by Fröhlich's model and Feynman's solution of it, from the band masses, the Born charges and the vibrations at Γ", "program": "dft", "known_error": "In our tests on six simple semiconductors and halides, the electrons' coupling lay within 20% of the value that follows from measurements in five (listed by Devreese, arXiv:cond-mat/0004497) and was half of it in CuCl (whose measured phonon we took from memory), and holes, edges of d or f bands and compounds of Pb, Bi or Po weren't tested."}, "notes": ["Masses are in electron masses, at the polar phonons' energy from each band edge, and α is the Fröhlich coupling. The model leaves out short-range forces, which can trap a carrier whatever its α.", "Here k is in the reciprocal vectors of the cell that is given.", "The remaining notes are on the crystal's structure and ground state.", "The gap in r²SCAN is typically 20 to 30% too narrow, by our tests."], "values": {"electron_frohlich_coupling": null, "electron_polaron_binding_meV": null, "electron_polaron_mass_m_e": null, "hole_frohlich_coupling": 3.91, "hole_polaron_binding_meV": 323, "hole_polaron_mass_m_e": 12, "mean_longitudinal_polar_phonon_meV": 78}, "structure": {"cell": {"a": 6.033, "c": 24.752}, "sites": [["Ca", "6c", 0, 0, 0.3327], ["Ti", "3a", 0, 0, 0], ["Ti", "18f", 0.0006, 0.3767, 0.1157], ["O", "6c", 0, 0, 0.2341], ["O", "6c", 0, 0, 0.428], ["O", "18f", 0.0087, 0.7285, 0.9573], ["O", "18f", 0.0186, 0.7327, 0.1367]], "relaxed_in": "r²SCAN", "starting_structure": "a guess, made by putting other elements into another crystal's structure, and relaxing or resizing it with learned potentials"}, "ground_state": {"method": "r²SCAN", "program": "dft", "energy_above_hull_meV_per_atom": 43, "magnetic_order": "none"}, "notes_on_the_results": {"notes": ["ε∞ is 6.17 and ε₀ is 63.0, and 1/ε∞ − 1/ε₀, as a mean over directions, is 0.145. The longitudinal polar modes that screen most lie between 46 and 96 meV.", "Electrons, at a point near k = (0.39, −0.34, 1.31): the conductivity mass is 7.3, and α uses ⟨√m⟩² = 8.6. Summed over the polar modes, α is 5.77, and with a mean phonon of 77 meV the length √(ħ/2mω) is 2.4 Å. The polaron is bound by 495 meV, and its mass is 58. With the band's anisotropy, the coupling adds to the polaron's mass, to first order, as α = 7.08 would in a round band. By direction and band, the masses run from about 3.2 to 23 or more, so one mass stands for them only roughly. The polaron's binding and mass are unsure, since so strongly coupled a carrier may well trap itself and hop, which a large polaron's model doesn't describe. None of these numbers for the electrons counts as a value, since in some directions their band turns back short of the energy at which its mass is fitted, so that the fitted masses jump from one direction to the next.", "Holes, at the zone-boundary point k = (0, 0, 1.5): the conductivity mass is 4.0, and α uses ⟨√m⟩² = 4.0. Summed over the polar modes, α is 3.91, and with a mean phonon of 78 meV the length √(ħ/2mω) is 3.5 Å. The polaron is bound by 323 meV, and its mass is 12. With the band's anisotropy, the coupling adds to the polaron's mass, to first order, as α = 4.50 would in a round band. By direction and band, the masses run from about 2.7 to 15 or more, so one mass stands for them only roughly. So heavy a carrier, with so short a length, may really be a small polaron, which this model doesn't describe. Many carriers would lie further from the edge than the band was followed, so the conductivity mass and the polaron's mass are rough. The band is no ellipsoid, and by a rough estimate its warping could change the polaron's mass by a tenth to a fifth.", "Each band within 0.12 eV of an edge is calculated out to 0.4 Å⁻¹ from it, and interpolated smoothly between the calculated directions. The conductivity mass is from the carriers' mean squared speed in those bands, by Boltzmann's weights. Their kT is set to two fifths of the phonons' energy, so that a parabolic band's current would be carried at that energy.", "For the coupling and the range of masses, a band is taken as a parabola in each direction, which understates α and the polaron's mass where it flattens further out. Where it doesn't reach the phonons' energy, the parabola is fitted where it comes nearest to that, and is rough. In the coupling, a split-off band counts by its Boltzmann factor at 300 K, or is left out if it's over 0.04 eV away and flat in some direction. A polaron's mass is the conductivity mass times the factor that Feynman's whole solution gives for the ellipsoid that best fits its band."]}, "run_times": {"this_property": ["r²SCAN DFPT Γ-point phonons, permittivity and Born charges with their ground state (25 atoms, 49 k-points, further k-points of its own for the field's response): 45 s on 16 vCPUs (AMD EPYC).", "r²SCAN single point with band energies, 2 runs (25 atoms, 49 k-points): 13 s (bands at 77 k-points) and 46 s (bands at 393 k-points) on 16 vCPUs (AMD EPYC).", "r²SCAN single point with band energies (25 atoms, 49 k-points, bands at 1 k-point): 8 s on 4 vCPUs (AMD EPYC).", "Together these used 28 vCPU-minutes."]}}